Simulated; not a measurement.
{"formula": "K3NdPm2Te6", "space_group": "C2/m", "property": "refractive index and optical absorption", "method": {"name": "r²SCAN+rVV10 by independent particles, moved to HSE06's gap, without excitons, local fields, phonons or spin–orbit coupling", "program": "our DFT code", "known_error": "We have no test with 4f electrons held in the core, and in our tests on 54 other crystals with direct gaps over 1.2 eV, it missed the refractive index measured below the gap by 3% on average."}, "notes": ["If p, d or f levels of Te form a band edge, spin–orbit coupling mixes them, which can brighten a weak or forbidden transition, though not one that parity forbids, and can shrink the spread between polarisations. The 4f electrons of Nd and Pm are held in the core, so every transition from or to them is missing, and the real crystal can absorb light below these onsets.", "The onsets share the error of HSE06's gap. In our tests on six semiconductors with 4f electrons in the core, HSE06's gap was narrower than the measured one, mostly an edge of absorption, by 0.35 eV on average and by up to 0.6.", "Coordinates of k are in the reciprocal axes of the conventional cell.", "The remaining notes are on the crystal's structure and ground state.", "Nd and Pm are calculated as trivalent, with their 4f electrons held in the core, so those moments and levels are left out. Their PAW files are pslibrary's, regenerated with an added f projector that was set by agreement with VASP.", "The gap in r²SCAN+rVV10 is typically 20 to 30% too narrow, by our tests.", "With spin–orbit coupling a gap in r²SCAN+rVV10 is usually too narrow, so it needn't be nearer the real one than the gap without.", "The ground state's values with spin–orbit coupling are our DFT code's without it, plus the changes that VASP finds in r²SCAN, since our DFT code can't add it with our PAW files that hold 4f electrons in the core."], "caution": "Some of these results are doubtful; see the notes after them.", "values": {"refractive_index_at_long_wavelengths": 2.51, "electronic_permittivity": 6.31, "refractive_index_at_589_nm": 2.86, "refractive_index_at_589_nm_by_polarisation": {"perpendicular to the ab plane": 2.62, "along b": 2.97, "along a": 2.97}, "birefringence_at_long_wavelengths": 0.185, "birefringence_at_589_nm": 0.349, "abbe_number": null, "onset_of_direct_absorption_at_1_per_μm_eV": 2.66, "onset_above_band_gap_eV": 0.8, "onset_of_direct_absorption_at_10_per_μm_eV": 2.79, "direct_absorption_at_589_nm_per_μm": 0, "efficiency_of_an_ideal_solar_cell_0.5_μm_thick_by_direct_absorption_percent": 6.2}, "structure": {"cell": {"a": 7.905, "b": 13.693, "c": 8.528, "beta": 108}, "sites": [["K", "2a", 0, 0, 0], ["K", "4g", 0, 0.3338, 0], ["Nd", "2d", 0, 0.5, 0.5], ["Pm", "4h", 0, 0.1667, 0.5], ["Te", "4i", 0.2375, 0, 0.7174], ["Te", "8j", 0.24, 0.3326, 0.7176]], "relaxed_in": "r²SCAN+rVV10", "starting_structure": "a calculated one from the Alexandria database"}, "ground_state": {"method": "r²SCAN+rVV10", "program": "our DFT code", "energy_above_hull_meV_per_atom": 0, "magnetic_order_without_4f_moments": "none"}, "notes_on_the_results": {"notes": ["Every transition is moved up by 0.40 eV, which makes the least direct gap 2.45 eV, as in HSE06. The band gap in HSE06 is 1.86 eV, and without phonons nothing is absorbed between the two.", "The transition across r²SCAN+rVV10's least direct gap, at a point near k = (0, 0.84, 0), is forbidden or nearly so: its Kane energy 2|p|²/m is under 0.01 eV. The first transition at that point whose mean Kane energy is 1 eV or more lies 0.40 eV higher.", "Some polarisation reaches 1 per μm at 2.66 eV, and at 2.79 eV all of them do, a spread of 0.13 eV. The first polarisation lies along a and the last perpendicular to the ab plane, 90° apart.", "Up to 9 eV, the mean ε₂, smoothed by 0.1 eV, has peaks of 12 at 3.1 eV and 9.4 at 5.2 eV.", "The mean index rises by 0.4998 from 656 to 486 nm, for an Abbe number of 3.7, which doesn't count, since the crystal absorbs at or near those wavelengths.", "Sunlight (AM1.5G) offers 18.0 mA/cm² above the band gap of 1.86 eV, of which a film 500 nm thick on a mirror, with no reflection at its front, absorbs 4.4 by direct transitions. With only the radiative loss of a perfect absorber with that gap, a film's efficiency would be 6.2%. With so indirect a gap a real film also absorbs with a phonon's help, as silicon does, and could be far more efficient.", "Spin–orbit coupling, which is left out, narrows the least direct gap by an estimated 0.12 eV, and may move the onsets by as much.", "The remaining notes are on the crystal's structure and ground state.", "The ground state's band edges weren't searched for again with spin–orbit coupling, so its gap with that may be too wide."]}, "run_times": {"this_property": ["Our DFT code, HSE06 single point with band energies (12 atoms, 36 k-points, bands at 5 k-points): 2.6 min on 32 vCPUs (Intel Xeon).", "Our DFT code, r²SCAN+rVV10 single point with independent-particle optics (12 atoms, 36 k-points, 168 bands, k·p interpolation between the k-points): 4.4 min on 4 vCPUs (Intel Xeon).", "Our DFT code, r²SCAN+rVV10 single point with independent-particle optics (12 atoms, 36 k-points, 1 k-point for the optics, 41 empty bands): 62 s on 4 vCPUs (Intel Xeon).", "Together these used 1.7 vCPU-hours."]}}